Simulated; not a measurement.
{"formula": "K3LiBe2H8", "space_group": "P-3m1", "property": "Bader charges", "method": {"name": "r²SCAN, with Bader's analysis of the density", "program": "our DFT code", "known_error": "In our tests on over 100 crystals, our DFT code's and VASP's mean charges of an element differed by 0.01 e in the median, and by about 0.3 e at most, in perchlorates, where our DFT code's match a calculation with all the electrons."}, "notes": ["A Bader charge is not an oxidation state: in a salt it's usually smaller, and in an alloy it also counts how the atoms share the space.", "Our own script averages the atoms' charges, and gives any maximum of the density on a bond between two like atoms of a non-metal or metalloid to those atoms.", "The remaining notes are on the crystal's structure and ground state.", "The gap in r²SCAN is typically 20 to 30% too narrow, by our tests."], "values": {"mean_charges_e": {"K": 0.81, "Li": 0.89, "Be": 1.61, "H": -0.82}, "mean_basin_volumes_Å3": {"K": 20.3, "Li": 4.0, "Be": 2.2, "H": 13.5}}, "structure": {"cell": {"a": 5.341, "c": 7.157}, "sites": [["K", "1a", 0, 0, 0], ["K", "2d", "1/3", "2/3", 0.3089], ["Li", "1b", 0, 0, 0.5], ["Be", "2d", "1/3", "2/3", 0.7398], ["H", "2d", "1/3", "2/3", 0.939], ["H", "6i", 0.185, 0.815, 0.6665]], "relaxed_in": "r²SCAN", "starting_structure": "a calculated one, made by putting other elements into a structure from the Materials Project or the Crystallography Open Database and relaxing it with the learned potential PET-OMat"}, "ground_state": {"method": "r²SCAN", "program": "our DFT code", "energy_above_hull_meV_per_atom": 12, "magnetic_order": "none"}, "run_times": {"this_property": ["Our DFT code, r²SCAN single point with Bader charges (14 atoms, 288 k-points): 6 s on 4 vCPUs (Intel Xeon)."]}}